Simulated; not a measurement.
{"formula": "Er5Si3", "space_group": "P6_3/mcm", "property": "orbital make-up of the electronic states", "method": {"name": "r²SCAN, with Löwdin's projections of the states", "program": "our DFT code", "known_error": "In our tests on 61 crystals, our DFT code and VASP agreed within 0.05 eV on a centre and 1 point on a share nine times in ten, but another choice of orbitals often changes a share by 10 to 60% of itself, and typically moves a centre by 0.1 eV, or by 0.3 for an early metal's d and 0.7 for a metal's p."}, "notes": ["Our DFT code projects the states on free atoms' orbitals, made orthogonal by Löwdin's method, and our own script averages over energy, so counts and shares are approximate.", "A shell's centre is the mean energy of the middle 80% of its filled states, over all its element's atoms, and its marks are the means around their 10% and 90% points. Its count includes its share of the bonds, so a formally empty shell has one too.", "Energies are from the Fermi level, and states are counted down to −17 eV. A shell may have gaps between its marks, so its centre is a mean and needn't be a level. Weight in a distant band can pull a mark far out, and the centre too.", "Densities of states are of both spins, and are converged to about 5%, except beside narrow peaks and in dips. Those at the Fermi level are averaged over about 0.1 eV, so beside a steep edge they take in its tail.", "The rest of the states lies in shells that aren't named, such as most elements' outer s, or in no orbital, as between the atoms. Most metals' empty p shells aren't projected on, so their neighbours' counts and shares take in part of that weight.", "The d shell of Er is wide enough to take in part of the neighbours' states, so its weight in the filled states and at the Fermi level can be too high.", "The remaining notes are on the crystal's structure and ground state.", "Er is calculated as trivalent, with its 4f electrons held in the core, so their moment and levels are left out. Its PAW file is pslibrary's, regenerated with an added f projector that was set by agreement with VASP."], "structure": {"cell": {"a": 8.33, "c": 6.264}, "sites": [["Er", "4d", "1/3", "2/3", 0], ["Er", "6g", 0.2427, 0, 0.25], ["Si", "6g", 0.6059, 0, 0.25]], "relaxed_in": "r²SCAN", "starting_structure": "a calculated one from the Materials Project"}, "values": {"filled_shells": {"Er 5d": {"electrons_per_atom": 2.1, "centre_eV": -2.04, "lower_mark_eV": -6.2, "upper_mark_eV": -0.3}, "Si 3p": {"electrons_per_atom": 3.2, "centre_eV": -2.21, "lower_mark_eV": -3.9, "upper_mark_eV": -1.1}}, "states_at_the_fermi_level_per_eV_per_atom": 0.47, "mean_states_per_eV_per_atom_in_ranges_from_the_fermi_level": {"−1.5 to 0 eV": 0.65, "−0.3 to 0 eV": 0.48, "0 to 0.3 eV": 0.5, "0 to 1.5 eV": 0.67}, "shares_at_the_fermi_level_percent": {"Er 5d": 86, "Si 3p": 6, "the rest": 8}, "states_at_the_fermi_level_per_eV_per_atom_of_its_element": {"Er 5d": 0.65, "Si 3p": 0.081}}, "ground_state": {"method": "r²SCAN", "program": "our DFT code", "energy_above_hull_meV_per_atom": 0, "magnetic_order_without_4f_moments": "none"}, "notes_on_the_results": {"notes": ["Within 1.5 eV of the Fermi level the density of states, per eV and atom and averaged over about 0.1 eV, is highest (1.67) at −1.20 eV. It stays above half of that from −1.33 to −1.02 eV. Within 1.5 eV of the Fermi level it is lowest (0.13) at −0.80 eV."]}, "run_times": {"this_property": ["Our DFT code, r²SCAN single point with density of states (16 atoms, 150 k-points, 891-point k-mesh for the density of states): 30 s on 16 vCPUs (AMD EPYC)."]}}